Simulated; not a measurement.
{"title": "A matched pair for the selective deposition of SiO₂: Si(NCO)₄, with aniline as the inhibitor, on Cu(111) and on SiOCH", "precursor": "Si(NCO)₄ [tetrakis(isocyanato)silane]", "inhibitor": "aniline", "co-reactant": "H₂O [water]", "series": ["Selective deposition: each precursor, after aniline, on two surfaces. The first is bare Cu(111), and the second is methylated amorphous SiO₂ (a model of SiOCH), with 2.8 Si–CH₃ and 1.4 OH per nm²"], "method": "Plane-wave PAW DFT, on periodic slabs. Learned potentials quenched any glass and proposed the poses and paths, and r²SCAN+rVV10 refined the lowest, so it gives the structures, bond lengths and charges. The other functionals' energies are single points on those structures, with hybrids only where the slab has a gap. A lower pose or path may exist, and only a few sorts of first reaction were searched. On a layer those were up to three sorts at what is left of the surface, and one attack on the inhibitor.", "known_errors": "Such calculations failed our test of whether they predict a measured selectivity. A kinetic rule, which we fixed beforehand, turned their energies into a call of growth on one surface, on the other, or with no selectivity. It was right for 22 of 50 published cases (44%), where always saying “no selectivity” is right for 25. Of the 25 selective cases it got 6 and had 3 backwards, and it called 9 of the other 25 selective. Where all the functionals agreed it was right for 19 of 38. On 24 further cases it got 11, as does that same guess. This tests the slabs, the energies and that rule together, and says nothing of any one energy's accuracy. The simpler comparisons of rates that are given here weren't tested themselves, and neither they nor the methods' agreement should be read as a forecast of whether or where a film grows. Each surface is one small, ideal patch, which is taken to stay as it is. A rate is that of the most reactive site that was found, however scarce, so a face with few such sites can seem as reactive as one with many. Steps, grain boundaries, dirt, later reactions, the precursor's decomposition in the gas and the growth of nuclei are left out, so a ratio of first steps' rates isn't a film's selectivity. This method's transition states missed our check against measurements: r²SCAN+rVV10 put 18 of 19, mostly of small molecules on silicon and metals, lower against the gas than experiments do, and was off by 0.38 eV on average (76% of their mean size, or 3.7 decades in a rate at 250 °C), and rev-vdW-DF2 by 0.30 eV (59%). A second check judged r²SCAN+rVV10's mean errors by pass marks that we fixed beforehand. Its measurements are mostly of small molecules, and its desorptions mostly of weakly bound ones, near 200 K. The 55 free-energy barriers to desorption from metals were 22% off, mostly too high, which passes, but is no better than guessing one value for all (rev-vdW-DF2 was 30% off, mostly too low, and misses). Without Au and Ag r²SCAN+rVV10's error is 32%, which would miss. The 31 on bare oxides and graphite were 18% off, which passes (rev-vdW-DF2 was 29% off, and misses). The 20 prefactors of desorption were 1.5 decades off, mostly too high, which only just passes, but is no better than guessing one value for all. The 16 free-energy barriers to a first reaction on metals were 26% off, mostly too low, which misses (rev-vdW-DF2 was 26% off, mostly too low, and misses). The 14 free-energy barriers to a layer's decomposition on metals were 51% off, mostly too high, which misses, and is no better than guessing one value for all (rev-vdW-DF2 was 50% off, and misses). The worst was four times too high, in a perfect layer that left its fragments no free site, and 3 more layers gave no value. The 10 chances that a precursor reacts at a collision were 4.2 decades off, too high in 8, which misses, and is no better than guessing one value for all (rev-vdW-DF2 was 4.0 decades off, too high in 8, and misses). About half of those references are our estimates from the dose that saturates a face, whereas the calculation is for its best site. The 12 chances that H₂ or CH₄ reacts at a collision with a metal were 1.6 decades off, too high in 12, which passes (rev-vdW-DF2 was 1.0 decades off, too high in 10, and passes). The 43 full layers' densities were 27% off, which misses. On metals the outcome was right for 42 of 43 molecules that react on heating, and 18 of 27 that leave whole, which misses. Another 5 of its slowest cases hadn't ended. No rate was checked for a precursor of Mo, Ru or Hf, on a native oxide, or for any precursor on a layer. The SiOCH slab may not be in its lowest form. ", "definitions": "Energies are electronic ones, in eV, with no zero-point term. A binding energy, a top and a reaction energy count from the surface and the molecule apart, and are negative where they lie lower. A reaction's top is its highest saddle, or what stands in for one, and its products may lie higher still. Its barrier is that top above the whole molecule's bound state, as it's given. No barrier was searched between that state and the gas or a path's start, so the desorption barrier is taken as the binding's size. A reaction's values are those of the site where its path was followed, and its product may lie lower at another. A table of the fastest reaction's rates takes each method's own fastest at each temperature. But on a layer each reaction's way in from the gas was followed too, and gives the top where it's the harder step. A layer's loss counts from the intact layer, with any co-reactant apart. It's that of one of the better-held molecules, so a weaker one may go sooner, and the last ones later. A method that has no value for it is given r²SCAN+rVV10's in the fates. Those and the uptakes are a freshly dosed layer's, before any co-reactant. A star marks what is bound to the surface, and ·H a molecule or ligand that has taken up a hydrogen.", "rates": {"about": "Rates are by transition-state theory, from each named method's energies on r²SCAN+rVV10's structures, with a value for each temperature. The spread is the range of the methods' logarithms. rev-vdW-DF2 and optB88-vdW are close kin, so their agreement shows little. Gases are ideal, with their translation, rigid rotation, symmetry number and spin. Calculated vibrations are r²SCAN+rVV10's harmonic ones, of the whole molecule and of the surface's light atoms that it engages. A small imaginary one counts as real, and any under 50 cm⁻¹ is raised to that. Estimated vibrations come from a rule of ours, which turns a gas's rigid motions into soft vibrations and is fitted to calculated ones, so their prefactors are only typical ones. On 919 calculated states, most of them outside that fit, it misses the free energy's thermal part by 12% on average (about 13-fold in a rate at 280 °C), and by far more with bulky ligands, so it's shifted to match a like calculated state where there is one. For a bulky precursor that is bonded or reacting on an insulator's layer, that shift instead comes from fits of ours to how tightly its structure is held, made on about 4,000 calculated states. With each face left out in turn, they miss those states' thermal part by 5% on average (about threefold in a rate at 250 °C). They're less sure in the most crowded states, and at a top that is no saddle. On a conductor's layer the same fits are used, and are less sure, since they were made on insulators. They're corrected there by half of their mean miss on the clean face, for that precursor or else for others. Every site is taken to cover 0.2 nm², to match the calculated one, to ignore its neighbours and to trap each molecule that strikes it while it's empty. Desorption follows from that by detailed balance. “At once” marks a constant over kT/h, about 10¹³ s⁻¹, where this theory fails and no spread is given. A reaction's rate is how fast an unreacted site is converted for good, if that were its only reaction. A product can fall back until its by-product leaves, or until a further step uses it up, which is assumed to take a second. Only the time that a site spends unreacted is counted, so a rate can exceed that step's. A layer's group that leaves as a molecule counts as lost only once it's in the gas. An H atom that splits off an arriving molecule on a metal is assumed not to return. The rate includes the wait for a molecule, so it can't exceed the collisions, and methods that all reach that limit may still differ on the barrier. Tunnelling, other conformers and a weakly bound molecule's free gliding are left out, so the spread isn't the whole error. These are single steps on an ideal face, and not rates of growth.", "celsius": [150, 250, 350], "pressures_Pa": {"precursor": 10, "inhibitor": 100, "co-reactant": 100}}, "surfaces": {"Cu(111)": {"is": "bare Cu(111)", "work_function_eV": {"r²SCAN+rVV10": 4.93}}, "SiOCH": {"is": "methylated amorphous SiO₂ (a model of SiOCH), with 2.8 Si–CH₃ and 1.4 OH per nm²", "note": "This is one patch of 1.5 nm² of one glass, whose sites differ from each other and from other patches'. It has strained small rings, and hollows about 5 Å deep. Its methyls are all on top, where a real low-k film also has them inside, and often pores.", "slab's_band_edges_from_the_vacuum_eV": {"r²SCAN+rVV10": {"highest_filled": -7.73, "lowest_empty": -1.43}, "HSE06-D3(BJ)": {"highest_filled": -8.57, "lowest_empty": -1.24}}}}, "precursor_on_the_clean_surfaces": {"Cu(111)": {"cell": "0.88 nm², 64 atoms before the gas, 4×4 k-points and 540 eV", "whole_molecule": {"held_by": "no bond or hydrogen bond, going by distances", "shortest_distances_Å": {"its N to the face's Cu": 3.08}, "bader_charge_of_the_bound_molecule_e": -0.1, "binding_energy_eV": {"r²SCAN+rVV10": -0.8, "rev-vdW-DF2": -0.54, "optB88-vdW": -0.74, "spread": "0.26 eV (32%)"}, "vibrations": "calculated", "desorption": {"log10_prefactor_per_second_at_250_C": 17.4, "log10_rate_constant_per_second": {"r²SCAN+rVV10": [9.0, 10.7, 11.7], "rev-vdW-DF2": [12.2, "at once", "at once"], "optB88-vdW": [9.7, 11.2, 12.2], "spread": [3.2, null, null]}}}, "fastest_reaction_by_r²SCAN+rVV10_at_250_C": {"equation": "Si(NCO)₄ → Si(NCO)₃* + NCO*", "doubts": ["Some of these results are doubtful; see the notes after them."], "sort": "scission of its Si–NCO bond", "lengths_at_its_top_Å": {"Si–N, parting": 1.81}, "bader_charge_of_the_gas's_atoms_at_its_end_e": -0.8, "barrier_eV": {"r²SCAN+rVV10": 1.08, "rev-vdW-DF2": 1.13, "optB88-vdW": 1.21, "spread": "0.13 eV (12%)"}, "top_eV": {"r²SCAN+rVV10": 0.28, "rev-vdW-DF2": 0.59, "optB88-vdW": 0.46, "spread": "0.31 eV (111%)"}, "reaction_energy_eV": {"r²SCAN+rVV10": -1.02, "rev-vdW-DF2": -0.45, "optB88-vdW": -0.56, "spread": "0.57 eV (56%)"}, "vibrations": "calculated", "log10_prefactor_per_second_at_250_C": 11.4, "notes_on_the_results": {"doubts": ["Its saddle is DFT's version of a proposed path's top, and wasn't joined to the reactants and the product, so a higher one may lie on the way."]}}, "log10_rate_of_the_fastest_reaction_per_site_per_second": {"r²SCAN+rVV10": [-5.7, -5.2, -6.4], "rev-vdW-DF2": [-9.7, -10.3, -11.0], "optB88-vdW": [-8.3, -9.2, -10.0], "spread": [4.0, 5.1, 4.6]}}, "SiOCH": {"cell": "1.45 nm², 109 atoms before the gas, 1×1 k-points and 540 eV", "whole_molecule": {"held_by": "1 hydrogen bond between its O and the face's H", "shortest_distances_Å": {"its O to the face's H": 2.24}, "bader_charge_of_the_bound_molecule_e": -0.02, "binding_energy_eV": {"r²SCAN+rVV10": -0.93, "rev-vdW-DF2": -0.71, "optB88-vdW": -1.06, "HSE06-D3(BJ)": -0.95, "ωB97M-V": -0.98, "spread": "0.35 eV (38%)"}, "vibrations": "calculated", "desorption": {"log10_prefactor_per_second_at_250_C": 19.5, "log10_rate_constant_per_second": {"r²SCAN+rVV10": [9.7, 11.6, 12.8], "rev-vdW-DF2": [12.4, "at once", "at once"], "optB88-vdW": [8.2, 10.3, 11.8], "HSE06-D3(BJ)": [9.5, 11.4, 12.7], "ωB97M-V": [9.1, 11.1, 12.4], "spread": [4.2, null, null]}}}, "fastest_reaction_by_r²SCAN+rVV10_at_250_C": {"equation": "O–H* + Si(NCO)₄ → O–Si(NCO)₃* + HNCO", "sort": "exchange of its NCO with the face's O–H", "lengths_at_its_top_Å": {"O–H, parting": 1.08, "Si–N, parting": 2.07, "H–N, forming": 1.44, "Si–O, forming": 1.76}, "barrier_eV": {"r²SCAN+rVV10": 1.47, "rev-vdW-DF2": 1.3, "optB88-vdW": 1.44, "HSE06-D3(BJ)": 1.42, "ωB97M-V": 1.58, "spread": "0.28 eV (19%)"}, "top_eV": {"r²SCAN+rVV10": 0.54, "rev-vdW-DF2": 0.6, "optB88-vdW": 0.38, "HSE06-D3(BJ)": 0.47, "ωB97M-V": 0.6, "spread": "0.22 eV (41%)"}, "reaction_energy_with_the_by_product_in_the_gas_eV": {"r²SCAN+rVV10": -0.72, "rev-vdW-DF2": -0.66, "optB88-vdW": -0.85, "HSE06-D3(BJ)": -0.8, "ωB97M-V": -0.74, "spread": "0.19 eV (26%)"}, "the_same_with_the_product_settled_to_a_lower_form_which_the_rates_do_not_use_eV": {"r²SCAN+rVV10": -0.85, "rev-vdW-DF2": -0.75, "optB88-vdW": -0.98, "HSE06-D3(BJ)": -0.93, "ωB97M-V": -0.88, "spread": "0.23 eV (27%)"}, "desorption_barrier_of_the_by_product_eV": {"r²SCAN+rVV10": 0.47, "rev-vdW-DF2": 0.42, "optB88-vdW": 0.56, "HSE06-D3(BJ)": 0.48, "ωB97M-V": 0.49, "spread": "0.14 eV (30%)"}, "vibrations": "calculated", "log10_prefactor_per_second_at_250_C": 12.8}, "log10_rate_of_the_fastest_reaction_per_site_per_second": {"r²SCAN+rVV10": [-9.0, -7.8, -7.0], "rev-vdW-DF2": [-9.6, -8.3, -7.4], "optB88-vdW": [-7.1, -6.3, -5.7], "HSE06-D3(BJ)": [-8.1, -7.1, -6.4], "ωB97M-V": [-9.6, -8.3, -7.4], "spread": [2.5, 2.0, 1.7]}, "other_reactions": [{"equation": "Si(NCO)₄ → SiC₄N₄O₄(CH₃)*, with what it took from the face in brackets", "r²SCAN+rVV10": {"reaction_energy_eV": -1.2}}]}}, "inhibitor_on_the_clean_surfaces": {"Cu(111)": {"cell": "0.88 nm², 64 atoms before the gas, 4×4 k-points and 510 eV", "whole_molecule": {"held_by": "1 bond between its N and the face's Cu", "shortest_distances_Å": {"its N to the face's Cu": 2.21}, "bader_charge_of_the_bound_molecule_e": 0.06, "binding_energy_eV": {"r²SCAN+rVV10": -1.18, "rev-vdW-DF2": -0.86, "optB88-vdW": -0.96, "spread": "0.32 eV (27%)"}, "vibrations": "calculated", "desorption": {"log10_prefactor_per_second_at_250_C": 17.2, "log10_rate_constant_per_second": {"r²SCAN+rVV10": [4.3, 6.8, 8.4], "rev-vdW-DF2": [8.1, 9.8, 11.0], "optB88-vdW": [6.9, 8.9, 10.2], "spread": [3.8, 3.0, 2.6]}}}, "fastest_reaction_by_r²SCAN+rVV10_at_250_C": {"equation": "aniline → NHPh* + H*, by N–H scission", "doubts": ["Some of these results are doubtful; see the notes after them."], "sort": "scission of its N–H bond", "lengths_at_its_top_Å": {"N–H, parting": 1.62}, "bader_charge_of_the_gas's_atoms_at_its_end_e": -0.78, "barrier_eV": {"r²SCAN+rVV10": 1.25, "rev-vdW-DF2": 1.4, "optB88-vdW": 1.56, "spread": "0.31 eV (25%)"}, "top_eV": {"r²SCAN+rVV10": 0.07, "rev-vdW-DF2": 0.54, "optB88-vdW": 0.6, "spread": "0.53 eV"}, "vibrations": "calculated", "log10_prefactor_per_second_at_250_C": 12.5, "notes_on_the_results": {"doubts": ["By r²SCAN+rVV10 at 250 °C its H could return within a second, so its rate holds only if that H is carried off.", "Its reaction energy is that of a lower form of the product, to which no way was calculated."]}}, "log10_rate_of_the_fastest_reaction_per_site_per_second": {"r²SCAN+rVV10": [0.6, 1.4, 1.3], "rev-vdW-DF2": [-3.9, -3.1, -2.5], "optB88-vdW": [-4.7, -3.7, -3.0], "spread": [5.3, 5.1, 4.3]}, "other_reactions": [{"equation": "aniline → C₆H₆N* + H*, by C–H scission"}]}, "SiOCH": {"cell": "1.45 nm², 109 atoms before the gas, 1×1 k-points and 540 eV", "whole_molecule": {"held_by": "1 hydrogen bond between its N and the face's H and 1 hydrogen bond between its H and the face's O", "shortest_distances_Å": {"its N to the face's H": 1.87, "its H to the face's O": 2.24}, "bader_charge_of_the_bound_molecule_e": 0.06, "binding_energy_eV": {"r²SCAN+rVV10": -0.93, "rev-vdW-DF2": -0.91, "optB88-vdW": -1.13, "HSE06-D3(BJ)": -1.05, "ωB97M-V": -0.98, "spread": "0.22 eV (24%)"}, "vibrations": "calculated", "desorption": {"log10_prefactor_per_second_at_250_C": 17.6, "log10_rate_constant_per_second": {"r²SCAN+rVV10": [7.8, 9.7, 10.9], "rev-vdW-DF2": [8.1, 9.9, 11.1], "optB88-vdW": [5.4, 7.8, 9.3], "HSE06-D3(BJ)": [6.3, 8.5, 9.9], "ωB97M-V": [7.2, 9.2, 10.5], "spread": [2.7, 2.1, 1.8]}}}, "fastest_reaction_by_r²SCAN+rVV10_at_250_C": {"equation": "aniline → NHPh* + H*, by N–H scission, opening one of the face's Si–O bonds", "doubts": ["Some of these results are doubtful; see the notes after them."], "sort": "scission of its N–H bond", "lengths_at_its_top_Å": {"N–H, parting": 1.48, "O–Si, parting": 1.95, "H–O, forming": 1.08, "N–Si, forming": 1.84}, "bader_charge_of_the_gas's_atoms_at_its_end_e": -0.11, "barrier_eV": {"r²SCAN+rVV10": 1.51, "rev-vdW-DF2": 1.56, "optB88-vdW": 1.6, "HSE06-D3(BJ)": 1.48, "ωB97M-V": 1.52, "spread": "0.12 eV (8%)"}, "top_eV": {"r²SCAN+rVV10": 0.58, "rev-vdW-DF2": 0.65, "optB88-vdW": 0.48, "HSE06-D3(BJ)": 0.43, "ωB97M-V": 0.53, "spread": "0.22 eV (38%)"}, "vibrations": "calculated", "log10_prefactor_per_second_at_250_C": 12.2, "notes_on_the_results": {"doubts": ["By r²SCAN+rVV10 at 250 °C its product mostly falls back, so its rate rests on the assumed further step, and would be higher if that is quicker."]}}, "log10_rate_of_the_fastest_reaction_per_site_per_second": {"r²SCAN+rVV10": [-7.3, -8.1, -7.2], "rev-vdW-DF2": [-9.6, -8.7, -7.4], "optB88-vdW": [-7.5, -7.0, -5.9], "HSE06-D3(BJ)": [-6.1, -7.3, -6.7], "ωB97M-V": [-6.7, -7.5, -7.1], "spread": [3.5, 1.7, 1.5]}, "other_reactions": [{"equation": "OH* + aniline → NHPh* + H₂O", "r²SCAN+rVV10": {"reaction_energy_with_the_by_product_in_the_gas_eV": 0.24}}]}}, "inhibitor_layers": {"Cu(111)": {"form": "a layer of C₆H₆N from aniline, held by N–Cu bonds (aniline → C₆H₆N* + ½ H₂)", "height_Å": 6.4, "bonds_to_the_face": {"N–Cu": {"for_each_molecule": 2.0, "mean_Å": 2.04}}, "share_of_the_face_hidden_from_above": 1.0, "widest_opening_from_above_Å": 0.1, "widest_opening_with_one_missing_Å": 1.8, "energy_of_adding_the_first_eV": {"r²SCAN+rVV10": -0.46, "rev-vdW-DF2": -0.1, "optB88-vdW": -0.18, "spread": "0.36 eV (78%)"}, "loss_by_H₂O": {"equation": "C₆H₆N* + H₂O → aniline + OH*", "doubts": ["Some of these results are doubtful; see the notes after them."], "top_eV": {"r²SCAN+rVV10": 0.11, "rev-vdW-DF2": 0.24, "optB88-vdW": 0.2, "spread": "0.13 eV (118%)"}, "reaction_energy_with_the_by_product_in_the_gas_eV": {"r²SCAN+rVV10": 0.24, "rev-vdW-DF2": 0.18, "optB88-vdW": 0.34, "spread": "0.16 eV (67%)"}, "the_same_with_the_product_settled_to_a_lower_form_which_the_rates_do_not_use_eV": {"r²SCAN+rVV10": 0.1, "rev-vdW-DF2": 0.03, "optB88-vdW": 0.17, "spread": "0.14 eV (140%)"}, "vibrations": "calculated", "log10_rate_per_molecule_per_second": {"r²SCAN+rVV10": [0.7, 0.9, 1.0], "rev-vdW-DF2": [-0.9, -0.4, 0.0], "optB88-vdW": [-0.5, 0.0, 0.3], "spread": [1.6, 1.3, 1.0]}, "notes_on_the_results": {"doubts": ["The layer is crowded, in that its weakest molecule gains 0.6 eV less than a lone one in r²SCAN+rVV10. Any one molecule's loss can relieve that, so a fast loss may only thin the layer."]}}, "notes_on_the_results": {"doubts": ["At 200 °C, with the inhibitor at 100 Pa and what it gives off at 0.1 Pa, this layer's free energy is about 1.2 eV a cell above that of the clean face, by r²SCAN+rVV10 and a lone molecule's thermal terms. So it would fill only with more of the inhibitor, or less of that gas."]}}, "SiOCH": {"form": "a layer of C₆H₆N and H from aniline, held by N–Si bonds, in which each molecule has opened one of the face's own bonds (aniline → C₆H₆N* + H*)", "doubts": ["Some of these results are doubtful; see the notes after them."], "height_Å": 5.3, "bonds_to_the_face": {"N–Si": {"for_each_molecule": 1.0, "mean_Å": 1.73}}, "hydrogen_bonds": {"the face's O–H to its N": {"for_each_molecule": 0.2, "mean_Å": 1.81}}, "share_of_the_face_hidden_from_above": 0.88, "widest_opening_with_one_missing_Å": 3.1, "face's_protons_left_in_the_cell": {"O–H": 8}, "energy_of_adding_the_first_eV": {"r²SCAN+rVV10": -0.95, "rev-vdW-DF2": -0.88, "optB88-vdW": -1.04, "HSE06-D3(BJ)": -1.04, "ωB97M-V": -0.98, "spread": "0.16 eV (17%)"}, "notes_on_the_results": {"doubts": ["By r²SCAN+rVV10 this form wouldn't be taken up in 100 s at 100 Pa and then stay for a second, between 100 and 300 °C, so the layer may not form.", "Its first molecule's energy is -0.95 eV in r²SCAN+rVV10, where the separate calculation of its reactions on the clean face gave -0.54, at another site or in another pose or cell.", "The layer with a hole lies 0.5 eV above the best packing of as many molecules, and one of its face's atoms is 3.3 Å from its place on the clean face. So the hole may be more reactive than a site that was never filled."]}}}, "precursor_on_a_full_layer": {"Cu(111)": {"note": "These take the layer as given, though r²SCAN+rVV10 doesn't show it to stay at 350 °C.", "cell": "1.48 nm², with 212 atoms in the slab and its layer, 2×2 k-points and a cutoff of 540 eV", "whole_molecule": {"held_by": "no bond or hydrogen bond, going by distances", "shortest_distances_Å": {"its Si to an inhibitor's H": 2.93}, "height_of_its_Si_above_the_undisturbed_layer's_highest_heavy_atom_Å": 3.7, "bader_charge_of_the_bound_molecule_e": -0.02, "binding_energy_eV": {"r²SCAN+rVV10": -0.45, "rev-vdW-DF2": -0.38, "optB88-vdW": -0.57, "spread": "0.19 eV (42%)"}, "vibrations": "estimated", "desorption": {"log10_rate_constant_per_second": {"r²SCAN+rVV10": ["at once", "at once", "at once"], "rev-vdW-DF2": ["at once", "at once", "at once"], "optB88-vdW": ["at once", "at once"]}}}, "log10_rate_of_the_fastest_reaction_per_site_per_second": {"rev-vdW-DF2": [-22.1, -18.5, -16.0], "optB88-vdW": [-18.3, -15.4, -13.3]}}, "SiOCH": "It wasn't calculated, since this layer isn't shown to stay at any of these temperatures, by any of the methods."}, "precursor_on_a_layer_with_one_molecule_missing": {"Cu(111)": {"note": "These take the layer as given, though r²SCAN+rVV10 doesn't show it to stay at 350 °C.", "cell": "1.48 nm², with 199 atoms in the slab and its layer, 2×2 k-points and a cutoff of 540 eV", "whole_molecule": {"held_by": "no bond or hydrogen bond, going by distances", "shortest_distances_Å": {"its C to an inhibitor's H": 2.69}, "height_of_its_Si_above_the_undisturbed_layer's_highest_heavy_atom_Å": 3.5, "bader_charge_of_the_bound_molecule_e": -0.02, "binding_energy_eV": {"r²SCAN+rVV10": -0.47, "rev-vdW-DF2": -0.41, "optB88-vdW": -0.61, "spread": "0.20 eV (43%)"}, "vibrations": "estimated", "desorption": {"log10_rate_constant_per_second": {"r²SCAN+rVV10": ["at once", "at once", "at once"], "rev-vdW-DF2": ["at once", "at once", "at once"], "optB88-vdW": [11.8, 13.0, "at once"]}}}, "fastest_reaction_by_r²SCAN+rVV10_at_250_C": {"equation": "[C₆H₆N]* + Si(NCO)₄ → NCO* + [C₆H₆N]Si(NCO)₃, where the inhibitor's group is in square brackets", "doubts": ["Some of these results are doubtful; see the notes after them."], "sort": "an attack at the N that anchors the inhibitor, with a ligand going to the face's Cu", "lengths_at_its_top_Å": {"Si–N, parting": 1.7, "Si–N, forming": 2.66}, "barrier_eV": {"r²SCAN+rVV10": 1.43, "rev-vdW-DF2": 1.23, "optB88-vdW": 1.11, "spread": "0.32 eV (22%)"}, "top_eV": {"r²SCAN+rVV10": 0.96, "rev-vdW-DF2": 0.82, "optB88-vdW": 0.5, "spread": "0.46 eV (48%)"}, "reaction_energy_with_the_by_product_in_the_gas_eV": {"r²SCAN+rVV10": -0.18, "rev-vdW-DF2": -0.16, "optB88-vdW": -0.05, "spread": "0.13 eV (72%)"}, "desorption_barrier_of_the_by_product_eV": {"r²SCAN+rVV10": 0.66, "rev-vdW-DF2": 0.52, "optB88-vdW": 0.79, "spread": "0.27 eV (41%)"}, "vibrations": "estimated", "log10_prefactor_per_second_at_250_C": 11.1, "notes_on_the_results": {"doubts": ["Its saddle wasn't followed down to the reactants and the products.", "The single point of the reaction's top lies 0.13 eV below the run that made its structure, so the two are probably in different electronic states."]}}, "log10_rate_of_the_fastest_reaction_per_site_per_second": {"r²SCAN+rVV10": [-14.6, -10.8], "rev-vdW-DF2": [-12.9, -11.0, -9.6], "optB88-vdW": [-9.1, -7.9, -7.1]}, "other_reactions": [{"equation": "Si(NCO)₄ → Si(NCO)₃* + NCO*", "doubts": ["Its way in between the inhibitors wasn't followed all the way from the gas, and may have a higher point.", "Some of these results are doubtful; see the notes after them."], "r²SCAN+rVV10": {"reaction_energy_eV": 1.65}, "notes_on_the_results": {"doubts": ["At 250 °C its product mostly falls back.", "Its saddle wasn't followed down to the reactants and the products.", "The search drew one of the face's own Cu atoms 2.1 Å up, and the energies include that. No barrier to that was calculated.", "The search drew one of the face's own Cu atoms 2.3 Å up in the products, and the energies include that. No barrier to that was calculated."]}}]}, "SiOCH": "It wasn't calculated, since this layer isn't shown to stay at any of these temperatures, by any of the methods."}, "comparison": {"about": "These are calculated steps on ideal slabs, and no forecast of whether or where a film grows, even where the methods agree. A rule that we built on such steps called 22 of 50 published cases of selective deposition rightly (44%), where always saying “no selectivity” gets 25. What follows comes from the same states as the rates above. The precursor's uptake is how often an empty site gains it for at least a second. Where the bound molecule stays that long, every collision is assumed to count, less any that a calculated saddle before that state turns back. Otherwise it's the collisions times the chance of its likeliest reaction that leaves its central atom there. It has a range where a product can fall back or carry that atom off, or where the whole molecule, if it ignored its neighbours, would fill most sites but leaves within a second, as the further step that uses that state up takes a second or no time. Where r²SCAN+rVV10 has a by-product leave within that second, its calculated exit is the further step, and gives no range. By our own criterion the inhibitor stays where a lone molecule takes the layer's form within 100 s at 100 Pa, and then can't return to the gas within a second. A form that loses an H to a metal, or an acidic one to a bare metallic nitride's N or a metal's adsorbed O (whose hop to the metal is assumed), stays instead unless it's over 0.2 eV uphill in free energy, with that H adsorbed or gone as H₂ at 0.1 Pa, and always where we lack the H's energy. The layer is then taken to be complete, unless heat removes one of its molecules, or takes one over the top of a scission on a metal (other than a β hydrogen's), within a second, which may only thin it, and the precursor then has no rate. Nor has it where a form that wouldn't last crosses such a top, or loses one of two fragments other than H, sooner than it returns to the gas. Otherwise, where no form stays the surface is taken to be clean, though a few molecules may still break there, and where only another form does, whose layer wasn't calculated, the precursor has no rate. A layer is full by our own cut-off on what a further molecule gains, and a missing molecule's site is as it was before the inhibitor came. Further bonds, cross-links and reactions of a molecule's leftover ligands are left out, and only a few sorts of loss were searched. A form that has given off a by-product is assumed not to return, though on a hydroxylated oxide it might, by taking a neighbouring OH's proton.", "the_inhibitor's_fate": {"Cu(111)": {"note": "These leave out its decomposition, which has no calculated rate.", "r²SCAN+rVV10": ["stays but may not fill its layer", "stays only if its by-product can't return", "doesn't stay"], "rev-vdW-DF2": ["doesn't stay", "doesn't stay", "doesn't stay"], "optB88-vdW": ["doesn't stay", "doesn't stay", "doesn't stay"]}, "SiOCH": {"r²SCAN+rVV10": ["doesn't stay by the paths that were found", "doesn't stay by the paths that were found", "doesn't stay"], "rev-vdW-DF2": ["doesn't stay by the paths that were found", "doesn't stay by the paths that were found", "doesn't stay"], "optB88-vdW": ["doesn't stay by the paths that were found", "doesn't stay by the paths that were found", "doesn't stay"], "HSE06-D3(BJ)": ["doesn't stay by the paths that were found", "doesn't stay by the paths that were found", "doesn't stay"], "ωB97M-V": ["doesn't stay by the paths that were found", "doesn't stay by the paths that were found", "doesn't stay"]}}, "log10_of_the_precursor's_uptake_on_Cu(111)_over_that_on_SiOCH": {"without the inhibitor": {"r²SCAN+rVV10": [3.3, 2.6, "0.6 to 2.5"], "rev-vdW-DF2": [-0.1, "-2.0 to 0.3", "-3.5 to 0.4"], "optB88-vdW": [-1.2, "-3.0 to -0.5", "-4.3 to -0.3"], "spread": [4.5, 5.6, 4.9]}}, "at_250_C": {"the inhibitor": "By r²SCAN+rVV10, on Cu(111) the inhibitor stays only if its by-product can't return, and on SiOCH it doesn't stay by the paths that were found. On Cu(111) the layer's form lasts only if the H that it loses is carried off. On Cu(111) H₂O removes a better-held molecule of the layer in about 10^-1 s (C₆H₆N* + H₂O → aniline + OH*, +0.2 eV), which may only thin it, as it's crowded. What that leaves can differ from the calculated gap. On Cu(111) the full layer's free energy is about 1.7 eV a cell above that of the clean face, with its by-product at 0.1 Pa, so it may not fill. On Cu(111) no rate is given for the layer's loss by heat. By rev-vdW-DF2 and optB88-vdW, on Cu(111) it doesn't stay.", "without the inhibitor": "By r²SCAN+rVV10, on Cu(111) the precursor is taken up by reacting (Si(NCO)₄ → Si(NCO)₃* + NCO*), at about 10^-5 s⁻¹. On Cu(111) part of that reaction's way has no calculated top, so the rate may be too high. On SiOCH the precursor is taken up by reacting (O–H* + Si(NCO)₄ → O–Si(NCO)₃* + HNCO), at about 10^-8 s⁻¹. Its calculated uptake is at least tenfold faster on Cu(111) by r²SCAN+rVV10, but left undecided between the two by rev-vdW-DF2 and optB88-vdW. It's under 10^-4 s⁻¹ on both by all 3 methods."}}, "run_times": {"about": "Measured hours of all the calculations that this pair draws on, most of which other records share. A card is a GPU.", "programs": ["dft", "dft", "PET-MAD-S 1.6.0", "dft-python", "simple-dftd3 1.7"], "r²SCAN+rVV10": {"core_hours": 1464.31}, "rev-vdW-DF2": {"core_hours": 206.03}, "optB88-vdW": {"core_hours": 196.08}, "HSE06-D3(BJ)": {"core_hours": 16.83, "card_hours": 0.07}, "ωB97M-V": {"core_hours": 98.5, "card_hours": 0.15}, "searches, and other runs": {"core_hours": 607.23, "card_hours": 0.23}}}